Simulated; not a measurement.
{"formula": "Y4Si3", "space_group": "I-43d", "property": "surface energy and work function", "of": {"face": "(1 1 0)", "terminations": ["half a plane of Si, with YSi at 0.76 Å beneath it as cut", "half a plane of Si, with YSi at 0.76 Å beneath it as cut"]}, "method": {"name": "r²SCAN on a slab", "program": "dft", "known_error": "In our r²SCAN tests, work functions were 0.2 eV too low on average and up to 0.7 (37 faces of 16 crystals), and five elements' mean surface energies within 21% of measurement; compounds' are untested."}, "notes": ["The surface stress is rough: in our test on one face of a metal, it went from 0.8 to 1.9 N/m with the mesh and the thickness.", "The cut leaves half of one plane on each side, and a face that ends in a whole plane can have very different values.", "The cut breaks 21.9 Y–Si (2.88 to 3.22 Å) and 7.3 Y–Y (3.44 Å) bonds per nm², for the two new faces together.", "The slab's two sides end in the same planes, but their atoms may lie differently, so its energy and stress are their means, and any pair of numbers has one for each.", "The slab is bare and stoichiometric. A learned potential (PET-OMat) chose its cut and starting positions, from which r²SCAN relaxed it, with its middle held. A reconstruction may have been missed, and no other thickness was tried."], "values": {"mean_surface_energy_J_per_m2": 1.47, "work_function_eV": [3.7, 3.71], "mean_tensile_surface_stress_averaged_over_directions_N_per_m": 0.1, "outer_atoms_move_out_from_slab_middle_A": [{"Si": -0.26}, {"Si": -0.28}]}, "structure": {"cell": {"a": 8.795}, "sites": [["Y", "16c", 0.0658, 0.0658, 0.0658], ["Si", "12a", 0.375, 0, 0.25]], "relaxed_in": "r²SCAN", "starting_structure": "a calculated one, made by putting other elements into a structure from the Materials Project or the Crystallography Open Database and relaxing it with the learned potential PET-OMat", "slab": {"atoms": 56, "thickness_A": 12.4, "surface_cell": {"a": 7.62, "b": 14.58, "gamma": 100.0}}}, "ground_state": {"method": "r²SCAN", "program": "dft", "energy_above_hull_meV_per_atom": 6, "magnetic_order": "none"}, "notes_on_the_results": {"notes": ["Another cut of this face gives 1.49 J/m², as the mean of its two sides."]}, "run_times": {"this_property": ["The learned potential PET-OMat, first guess at the structure, which DFT may not use (14 atoms): 10 s on 4 vCPUs (AMD EPYC).", "The learned potential PET-OMat, screening and relaxations of candidate slabs, 3 runs (at most 112 atoms): from 55 s to 2.4 min (both of those: 1 face) on 16 vCPUs, summing to 5.6 min.", "r²SCAN relaxation in a fixed cell, 5 runs (cell with vacuum): from 46 s (28 atoms, 25 k-points, 4 steps) to 2.7 min (84 atoms, 9 k-points, 5 steps) on 16 vCPUs (AMD EPYC), summing to 7.3 min.", "r²SCAN single point, 8 runs: from 32 s (14 atoms, 704 k-points) to 2.2 min (84 atoms, 20 k-points, cell with vacuum) on 16 vCPUs (AMD EPYC), summing to 12 min.", "r²SCAN single point, 2 runs: 57 s (14 atoms, 760 k-points) and 1.8 min (42 atoms, 49 k-points, cell with vacuum) on 16 vCPUs.", "r²SCAN single point (14 atoms, 735 k-points): 2.4 min on 4 vCPUs (Intel Xeon 6975P-C).", "r²SCAN single point (42 atoms, 49 k-points, cell with vacuum): 6 s on one H100 GPU.", "r²SCAN relaxation in a fixed cell (42 atoms, 25 k-points, cell with vacuum, 4 steps): 5 s on one H100 GPU.", "r²SCAN relaxation in a fixed cell (42 atoms, 25 k-points, cell with vacuum, 5 steps): 73 s on 16 vCPUs (AMD EPYC).", "r²SCAN single point with band energies (42 atoms, 49 k-points, bands at 16 k-points, cell with vacuum): 65 s on 16 vCPUs (AMD EPYC).", "Together these used 8.0 vCPU-hours and 11 s of an H100.", "These runs were for 7 cuts of its faces together."]}}